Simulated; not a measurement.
{"material": "amorphous Ta₅₉Al₂₈Bi₁₃ oxide", "nominal_atomic_percent": {"Al": 9.06, "Bi": 4.21, "O": 67.64, "Ta": 19.09}, "how_its_cells_were_made": "The learned potential PET-MAD-S 1.6 cooled 6 melts of about 99 atoms (starting temperature 4100 to 4500 K) at 90 to 98 K/ps, with its pressure corrected to DFT's, to 45% of their starting temperature, and then to 300 K in a few ps. VASP, in r²SCAN+rVV10 without spin, then relaxed each glass's atoms and volume at 0 K. Springs kept the hot anions from pairing. So fast a quench leaves more disorder than a real glass has, and the composition may really crystallise or unmix.", "cell": "Number 4 of 6. One cell's values scatter about the glass's.", "atoms_in_the_cell": {"Al": 9, "Bi": 4, "O": 67, "Ta": 19}, "structure": {"method": "A learned potential's quench, last relaxed in r²SCAN+rVV10 by our DFT code.", "cubic_cell_side_angstrom": 11.059, "positions_angstrom": {"Al": [[1.28, 7.02, 4.33], [0.37, 3.97, 4.06], [10.54, 3.94, 10.41], [10.39, 10.16, 0.39], [8.61, 1.69, 0.89], [7.35, 10.39, 7.86], [8.14, 4.5, 8.24], [0.41, 2.14, 1.52], [4.53, 9.67, 3.43]], "Bi": [[1.39, 5.88, 1.46], [7.09, 9.55, 0.23], [9.03, 5.88, 4.95], [5.65, 1.3, 5.57]], "O": [[5.43, 0.14, 3.64], [5.29, 2.63, 2.94], [3.12, 0.22, 6.5], [0.02, 5.84, 3.95], [10.22, 7.18, 8.31], [1.18, 3.6, 0.62], [2.1, 9.41, 0.61], [0.13, 2.42, 3.2], [10.85, 10.69, 9.84], [7.12, 8.99, 8.88], [2.78, 6.92, 0.11], [0.36, 3.72, 8.91], [3.33, 10.7, 2.47], [4.71, 1.56, 8.53], [6.36, 10.71, 6.49], [9.03, 10.97, 4.16], [9.07, 4.79, 9.7], [1.95, 4.4, 3.19], [5.71, 0.0, 0.87], [7.58, 8.67, 2.36], [3.16, 10.38, 9.16], [7.79, 6.09, 3.26], [0.57, 0.34, 1.37], [9.98, 8.45, 10.9], [3.44, 4.51, 9.9], [10.59, 9.36, 2.13], [5.75, 7.42, 4.73], [4.77, 2.25, 0.12], [9.35, 4.14, 7.02], [10.09, 2.51, 0.39], [4.94, 5.41, 3.38], [3.66, 9.06, 4.83], [5.03, 8.42, 2.37], [2.91, 3.05, 7.58], [7.1, 0.44, 9.25], [8.46, 1.91, 2.57], [5.35, 7.91, 7.33], [1.33, 10.43, 4.26], [1.58, 5.87, 7.4], [7.74, 7.06, 10.32], [9.59, 3.88, 4.32], [1.66, 8.06, 2.93], [1.04, 1.33, 7.7], [4.33, 5.57, 6.77], [6.91, 3.28, 8.43], [4.73, 7.93, 10.1], [0.94, 3.86, 5.8], [5.63, 5.64, 9.46], [2.76, 6.32, 4.99], [7.57, 6.1, 7.67], [9.37, 8.12, 4.55], [10.32, 1.64, 5.86], [7.54, 2.15, 5.25], [9.67, 1.79, 8.38], [5.82, 6.23, 1.08], [9.04, 10.26, 7.48], [0.72, 8.0, 5.65], [0.77, 9.82, 7.28], [1.52, 8.08, 9.25], [10.76, 5.68, 0.07], [3.61, 3.54, 5.0], [7.34, 2.46, 0.05], [3.63, 4.73, 1.25], [2.3, 1.7, 10.05], [2.82, 8.3, 6.99], [3.01, 2.23, 1.89], [8.78, 10.93, 0.68]], "Ta": [[4.27, 7.3, 5.91], [1.49, 9.93, 2.41], [9.07, 9.35, 3.31], [3.85, 3.94, 3.15], [2.9, 1.11, 8.31], [2.12, 9.84, 5.91], [2.95, 8.8, 10.15], [3.01, 3.12, 11.03], [6.28, 2.05, 9.65], [9.13, 1.95, 4.33], [10.51, 0.12, 8.12], [6.14, 6.89, 2.87], [9.56, 6.84, 10.07], [4.45, 5.98, 10.88], [10.81, 2.99, 7.26], [2.78, 4.48, 6.47], [0.88, 7.55, 7.52], [4.68, 1.12, 1.96], [6.46, 7.19, 8.67]]}}, "density": {"method": "The volume that VASP's r²SCAN+rVV10 gave after the learned potential's quench.", "known_error": "It was 4% from the measured density (root mean square) in 45 oxide glasses and dense films.", "g_per_cm3": 6.86}, "thermal_conductivity": {"method": "Calculated by the harmonic theory of Allen and Feldman, in r²SCAN+rVV10 without spin, by our plane-wave PAW DFT code. That relaxed the cell's atoms again at its volume, to 0.003 eV/Å, and found its force constants by perturbation theory, at 500 eV and Γ. They were interpolated to 4×4×4 wavevectors, with the long-ranged forces of the Born charges. A mode's diffusivity sums its couplings to the others by the heat flux, and we gave that sum's delta function a Gaussian's standard deviation of 1.2 meV, which is four spacings of the lower half of the modes. The modes have Bose–Einstein statistics, and the structure is frozen at every temperature. Anharmonicity, the long free paths of sound waves, any electrons' heat and a film's interfaces are left out.", "known_error": "It usually reads low, and it failed its check on films. For about 55 bulk oxide glasses at room temperature, it gave a median 0.8 of the measured value, and 0.65 to 1.1 for eight in ten. About a quarter of those were measured as diffusivities, which we multiplied by our own heat capacities. For 19 oxide and nitride films the median was 0.8 too, but that range was 0.5 to 1.6, and it predicted the changes between one laboratory's films no better than assuming none. In–Zn and In–Ga–Zn oxides read 0.45 to 0.75, and no oxide of Hf or Zr could be checked. Other temperatures are nearly unchecked, and the cold values can be much lower still, as Si₃N₄'s was at 100 K.", "at_300_k_w_per_m_k": 0.656, "along_x_y_and_z_at_300_k_w_per_m_k": [0.571, 0.72, 0.677], "by_temperature_w_per_m_k": {"100 K": 0.337, "150 K": 0.457, "200 K": 0.544, "250 K": 0.608, "300 K": 0.656, "400 K": 0.719, "500 K": 0.757, "600 K": 0.78}}, "dielectric_response": {"method": "Perturbation theory in r²SCAN+rVV10 by our DFT code, on a shifted 2×2×2 mesh, with the ions' part from the harmonic modes at Γ. One soft mode can dominate that part in a cell.", "known_error": "These weren't themselves checked against measurements. In 356 oxide cells both constants were a median 2% above those of a method in VASP, whose static constant erred by about 25% against measured oxides. That one was 1.6 to 1.8 times too high for five of nine films with much La or Zr, and only 0.4 to 0.6 of the four highest measured constants, those of Nb₂O₅, SrTa₂O₆, LaLuO₃ and a bismuth borate.", "electronic_dielectric_constant": 4.03, "static_dielectric_constant": 17.5, "mean_born_charges_e": {"Al": 3.13, "Bi": 4.27, "O": -2.36, "Ta": 5.93}}, "run_times": ["r²SCAN+rVV10 relaxation, perturbation theory with a field and Allen–Feldman sums in our DFT code (99 atoms): 514 s on 16 vCPUs (AMD EPYC)."]}